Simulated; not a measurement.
{"formula": "Ba2Mg2Ag", "space_group": "C2/c", "property": "magnetic ground state among collinear orders", "method": {"name": "r²SCAN", "program": "dft", "known_error": "On metals with no moment on V to Ni or in an f shell in our tests, it told rightly whether a magnet has a net moment or is an antiferromagnet in 4 of 7, gave moments to 7 of 18 that have no magnetic order, and made weak magnets' moments several times too large. Its competing phases and elements may have used any of our builds. Put on one zero, their energies agreed within 0.13 meV per atom in nine of ten, but about one magnetic run in fifty ended in another state."}, "notes": ["The moments are spins alone, and a site's is that within a sphere whose radius is about 0.4 of its atom's shortest bond.", "The polarisation is averaged over about 0.1 eV."], "caution": "Some of these results are doubtful; see the notes after them.", "values": {"magnetic_order": "ferromagnetic", "kind_of_order_is_decided_in_this_method": false, "net_moment_μB_per_formula_unit": 0.69, "magnetisation_T": 0.045, "site_moments_μB": {"Ba": 0.07}, "spin_polarisation_at_fermi_level_percent": 9, "list_of_orders": [{"order": "parallel spins", "energy_meV_per_magnetic_atom": 0}, {"order": "no moments", "energy_meV_per_magnetic_atom": 8.4}]}, "structure": {"cell": {"a": 12.447, "b": 7.495, "c": 8.038, "beta": 109.32}, "sites": [["Ba", "8f", 0.1647, 0.0814, 0.1395], ["Mg", "8f", 0.0848, 0.3856, 0.4555], ["Ag", "4e", 0, 0.693, 0.25]], "relaxed_in": "r²SCAN", "starting_structure": "a calculated one from the Alexandria database"}, "ground_state": {"method": "r²SCAN", "program": "dft", "energy_above_hull_meV_per_atom": 63}, "notes_on_the_results": {"notes": ["By their coarse meshes of k-points, the list's energies can be several meV off.", "The magnetic order is undecided, since a rougher run with opposed spins, which are slight within the atomic spheres, ended near or below parallel spins and wasn't followed up. The values are for the lowest of the other states. DFT often gives a metal weak moments that the real one lacks, so this one's may not be real.", "No state is clearly lower than this one, of those found from seven collinear starts. The list's distances and energies, per Ba, are from rougher runs with fewer k-points, on the structure relaxed from parallel spins. With the two compared states relaxed and with the full k-points, the best other state lies 4.2 meV per Ba higher. Most of the moment lies outside the spheres of the atoms that count as magnetic, so these energies aren't couplings between those atoms' spins. One rougher run, whose opposed spins are slight within the atomic spheres, ended 0.9 meV per Ba above parallel spins, and isn't counted among the other states. So parallel spins may lead by less or not at all."]}}